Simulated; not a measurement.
{"formula": "GdH2", "space_group": "Fm-3m", "property": "surface energy and work function", "of": {"face": "(1 0 0)", "termination": "half a plane of Gd, with 2 H at 1.32 Å beneath it as cut"}, "method": {"name": "r²SCAN on a slab", "program": "dft", "known_error": "In our r²SCAN tests on four faces of Fe and Ni, work functions were 0.25 to 1.0 eV too low, and Fe's mean surface energy matched measurement; other magnets' are untested."}, "notes": ["The slab was started in the crystal's magnetic order, and no other was tried at the face.", "The surface stress is rough: in our test on one face of a metal, it went from 0.8 to 1.9 N/m with the mesh and the thickness.", "The moments are sizes, for each element's outermost atoms, however deep those lie. Each is within a sphere whose radius is about 0.4 of its atom's shortest bond, so a change in that bond at the face changes the value by that alone.", "The cut leaves half of one plane on each side, and a face that ends in a whole plane can have very different values.", "The cut breaks 42.9 Gd–Gd (3.73 to 3.74 Å) and 28.6 Gd–H (2.29 Å) bonds per nm², for the two new faces together.", "The slab is bare and stoichiometric. A learned potential (PET-OMat, with Tb for Gd) chose its cut and starting positions, from which r²SCAN relaxed it. A reconstruction may have been missed, and no other thickness was tried.", "The remaining notes are on the crystal's structure and ground state.", "r²SCAN can choose the wrong magnetic order in a metal."], "caution": "Some of these results are doubtful; see the notes after them.", "values": {"surface_energy_J_per_m2": 1.8, "work_function_eV": 2.57, "tensile_surface_stress_averaged_over_directions_N_per_m": 0.2, "outer_atoms_move_out_from_slab_middle_A": {"Gd": -0.22}, "moment_within_spheres_of_topmost_atoms_μB": {"Gd": 6.89}, "their_moment_within_spheres_in_the_crystal_μB": {"Gd": 6.93}}, "structure": {"cell": {"a": 5.288}, "sites": [["Gd", "4a", 0, 0, 0], ["H", "8c", 0.25, 0.25, 0.25]], "relaxed_in": "r²SCAN", "starting_structure": "a measured one from the Crystallography Open Database", "slab": {"atoms": 48, "thickness_A": 10.6, "surface_cell": {"a": 7.47, "b": 7.49, "gamma": 90.0}}}, "ground_state": {"method": "r²SCAN", "program": "dft", "energy_above_hull_meV_per_atom": 0, "magnetic_order": "antiferromagnetic"}, "notes_on_the_results": {"notes": ["Those differ slightly, which adds to the error of any difference between the runs, and can by itself fail a check.", "The final run, on a finer mesh than the relaxation's, leaves forces of up to 0.09 eV/Å, so the moves are rough.", "Another cut of this face gives 1.61 J/m², as the mean of its two sides.", "The remaining notes are on the crystal's structure and ground state.", "In its magnetic order, a distortion strains the crystal by up to 0.3%, which is averaged out in the structure that is given."]}, "run_times": {"this_property": ["The learned potential PET-OMat, first guess at the structure, which DFT may not use (6 atoms): 7 s on 4 vCPUs (AMD EPYC).", "The learned potential PET-OMat, screening and relaxations of candidate slabs, 3 runs (at most 96 atoms): from 36 s (1 face) to 3.0 min (7 faces) on 16 vCPUs, summing to 4.8 min.", "r²SCAN relaxation in a fixed cell, 4 runs (spin-polarised, cell with vacuum): from 16 s (12 atoms, 100 k-points, 5 steps) to 3.6 min (48 atoms, 25 k-points, 6 steps) on 16 vCPUs (AMD EPYC), summing to 6.0 min.", "r²SCAN single point, 7 runs (spin-polarised): from 9 s (6 atoms, 2,475 k-points) to 5.8 min (48 atoms, 56 k-points, cell with vacuum) on 16 vCPUs (AMD EPYC), summing to 8.3 min.", "r²SCAN single point (48 atoms, 64 k-points, spin-polarised, cell with vacuum): 13 min on 16 vCPUs (AMD EPYC).", "Together these used 8.6 vCPU-hours.", "These runs were for 4 cuts of its faces together."]}}